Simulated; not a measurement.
{"material": "amorphous Ta₇₅La₁₉Zn₆ oxide", "family": "optical oxide films and glasses", "design": {"base": "Ta", "second": "La", "second_percent": 19, "third": "Zn", "third_percent": 6, "fourth": null, "fourth_percent": 0}, "nominal_atomic_percent": {"La": 5.9, "O": 68.94, "Ta": 23.29, "Zn": 1.86}, "method": "One cell of this glass, which learned potentials quenched from the melt and DFT then relaxed. One cell's values scatter about the glass's. Springs kept the hot anions from pairing. So fast a quench leaves more disorder than a real glass has, and the composition may really crystallise or unmix. VASP then calculated the cells in r²SCAN+rVV10 at one k-point, without spin. A cell counts as relaxed if no force is over 0.15 eV/Å. A learned potential proposes how the ions follow a strain or a field, and directions in which it slides are pinned. That can leave one cell's modulus a fifth too high. The moduli are Voigt's averages, an upper bound. Neighbours are counted within 1.32 times the cation's usual distance to its three nearest anions, and their means are over the cations. The mean bond length averages each kind of bond's median. The formation energy is from the elements' crystals and molecules, whose runs had their own cutoff and k-meshes, with no correction. The electrons' responses are plain r²SCAN's. The spectrum is of independent electrons on a finer mesh, with the empty bands raised by HSE06's shift. Tauc's line is fitted where α is 30,000 to 200,000 per cm, and no gap is given where it ends well below the cells' lowest transitions. The index is at 633 nm, from ε∞ in a finite field, with that spectrum's dispersion.", "check_against_measurements": {"summary": "Against measurements on dense films and bulk glasses of oxides and oxynitrides, this method's mean error, and its root-mean-square error in a change, were: density 1% low and 5% (45 cases); Young's modulus 18% low and 21% (29 cases); index 1% high and 3% (34 cases); dielectric constant κ 3% low and 37% (76 cases); Tauc gap 13% low and 23% (31 cases, and 1 with no value). Over amorphous materials of all sorts, they were 1% high and 2% for 50 bond lengths, and 1% high and 13% for 53 coordination numbers. No formation energy or thermal conductivity was compared.", "properties": {"density": {"bar": "met", "least_change_taken_as_resolved": "12%"}, "Young's modulus": {"bar": "missed, with an error in a change of 21% (23% among films), against a bar of 11% and 64% for predicting no change", "least_change_taken_as_resolved": "26%"}, "refractive index": {"bar": "missed, with an error in a change of 4.1% among films, against a bar of 3.5% and 19% for predicting no change", "least_change_taken_as_resolved": "7%"}, "dielectric constant κ": {"bar": "missed, with an error in a change of 37% (45% among films), against a bar of 15% and 90% for predicting no change", "least_change_taken_as_resolved": "57%"}, "Tauc gap": {"bar": "missed, with an error in a change of 23%, against a bar of 9% and 39% for predicting no change", "least_change_taken_as_resolved": "26%"}, "mean bond length": {"bar": "missed, with an error in a change of 2.7% among films, against a bar of 2% and 22% for predicting no change", "least_change_taken_as_resolved": "4%"}, "mean coordination number": {"bar": "missed, with an error in a change of 13% (15% among films), against a bar of 10% and 69% for predicting no change", "least_change_taken_as_resolved": "17%"}}}, "atoms_in_the_cell": {"La": 6, "O": 71, "Ta": 24, "Zn": 2}, "density_g_per_cm3": 7.324, "youngs_modulus_gpa": 91.751, "mean_coordination": 6.031, "mean_bond_length_angstrom": 2.105, "formation_energy_ev_per_atom": -3.13, "bulk_modulus_gpa": 80.206, "shear_modulus_gpa": 35.037, "failures": [], "structure_from_the_learned_potential": {"cubic_cell_side_angstrom": 11.403, "positions_angstrom": {"La": [[11.042, 5.469, 3.505], [2.38, 7.748, 9.076], [9.377, 3.168, 0.75], [3.276, 6.836, 1.29], [7.993, 0.122, 10.169], [10.393, 7.759, 11.322]], "O": [[5.987, 8.764, 11.026], [10.294, 10.177, 3.04], [7.947, 9.32, 9.019], [6.032, 4.292, 3.806], [5.246, 2.948, 0.883], [1.142, 10.032, 4.532], [3.887, 2.537, 9.968], [6.331, 5.259, 6.869], [2.59, 4.239, 7.531], [5.832, 0.355, 6.483], [6.469, 9.081, 7.061], [1.581, 9.633, 7.59], [1.784, 5.269, 2.707], [5.035, 10.03, 4.808], [6.595, 7.366, 1.959], [8.387, 0.638, 3.638], [5.706, 4.353, 9.23], [1.181, 6.969, 6.895], [0.707, 5.545, 8.947], [8.956, 2.397, 9.892], [11.36, 9.138, 9.661], [1.256, 2.928, 10.227], [7.147, 9.968, 3.138], [3.008, 8.758, 5.54], [5.534, 0.797, 3.116], [9.539, 10.972, 8.188], [4.298, 4.507, 5.621], [7.683, 3.021, 7.218], [4.49, 9.508, 1.759], [11.208, 3.439, 7.529], [8.837, 4.837, 8.357], [11.039, 4.802, 0.248], [4.285, 8.894, 8.241], [3.034, 0.551, 5.35], [0.215, 7.673, 4.487], [3.342, 0.72, 8.298], [10.503, 5.24, 5.948], [7.551, 4.296, 11.013], [9.739, 2.183, 5.663], [4.081, 6.138, 3.358], [8.645, 5.425, 1.802], [5.829, 10.949, 9.126], [10.167, 3.176, 3.054], [8.761, 7.656, 6.879], [2.867, 4.512, 0.289], [2.246, 8.643, 2.537], [6.752, 2.02, 4.851], [6.542, 1.868, 9.274], [8.332, 6.929, 10.821], [0.733, 0.578, 8.986], [5.844, 7.362, 5.11], [10.97, 7.457, 2.106], [3.586, 5.509, 9.491], [6.281, 7.041, 8.891], [3.777, 3.109, 3.224], [4.043, 6.706, 7.08], [0.658, 9.825, 1.08], [7.571, 2.778, 2.371], [3.02, 8.847, 11.139], [8.751, 9.246, 0.971], [9.364, 0.706, 0.868], [10.686, 9.416, 6.654], [5.101, 2.88, 7.179], [8.018, 10.485, 5.629], [5.368, 5.632, 0.42], [6.938, 11.024, 0.849], [2.784, 11.263, 2.608], [2.533, 0.268, 11.228], [1.431, 6.722, 11.148], [8.247, 4.167, 5.058], [1.533, 4.696, 5.182]], "Ta": [[4.858, 8.357, 6.227], [1.173, 4.852, 10.663], [8.536, 9.441, 7.132], [4.385, 4.962, 7.733], [9.494, 3.792, 6.72], [6.228, 3.747, 5.747], [0.899, 4.927, 7.035], [6.005, 8.839, 9.12], [3.113, 10.56, 4.341], [3.107, 4.669, 4.0], [0.356, 8.965, 2.913], [2.545, 10.123, 1.033], [8.746, 2.493, 4.048], [5.646, 2.624, 2.681], [11.362, 10.407, 8.354], [6.27, 9.318, 1.439], [8.783, 10.79, 2.059], [5.193, 1.041, 8.068], [0.989, 8.634, 5.976], [4.552, 4.144, 10.862], [7.609, 3.492, 9.203], [2.312, 1.41, 9.788], [6.586, 11.337, 4.655], [7.365, 6.021, 0.636]], "Zn": [[6.011, 6.307, 3.556], [7.698, 6.39, 7.791]]}}, "structure_relaxed_by_dft": {"cubic_cell_side_angstrom": 11.346, "positions_angstrom": {"La": [[10.943, 5.474, 3.457], [2.335, 7.706, 9.023], [9.411, 3.118, 0.723], [3.295, 6.813, 1.291], [7.928, 0.119, 10.139], [10.327, 7.677, 11.248]], "O": [[5.946, 8.722, 10.998], [10.248, 10.157, 3.035], [7.866, 9.274, 9.02], [6.01, 4.266, 3.754], [5.218, 2.859, 0.851], [1.154, 10.023, 4.485], [3.933, 2.473, 9.815], [6.312, 5.252, 6.833], [2.58, 4.21, 7.494], [5.811, 0.386, 6.478], [6.439, 9.066, 7.051], [1.589, 9.611, 7.546], [1.759, 5.234, 2.655], [5.017, 9.979, 4.81], [6.556, 7.309, 1.964], [8.321, 0.626, 3.632], [5.703, 4.348, 9.208], [1.185, 6.942, 6.833], [0.707, 5.556, 8.895], [8.946, 2.353, 9.826], [11.32, 9.043, 9.599], [1.269, 2.948, 10.139], [7.114, 9.891, 3.16], [2.993, 8.727, 5.472], [5.479, 0.748, 3.125], [9.463, 10.894, 8.173], [4.285, 4.477, 5.576], [7.638, 2.999, 7.175], [4.464, 9.479, 1.785], [11.163, 3.413, 7.504], [8.801, 4.801, 8.331], [10.985, 4.821, 0.236], [4.232, 8.871, 8.15], [3.05, 0.607, 5.311], [0.181, 7.672, 4.452], [3.251, 0.681, 8.187], [10.447, 5.215, 5.924], [7.549, 4.235, 10.997], [9.684, 2.148, 5.626], [4.034, 6.137, 3.384], [8.677, 5.43, 1.819], [5.714, 10.903, 9.134], [10.149, 3.151, 3.025], [8.756, 7.596, 6.946], [2.861, 4.455, 0.312], [2.248, 8.614, 2.513], [6.701, 2.025, 4.801], [6.517, 1.849, 9.226], [8.251, 6.861, 10.726], [0.675, 0.587, 8.977], [5.862, 7.33, 5.106], [10.925, 7.43, 2.069], [3.536, 5.439, 9.477], [6.147, 7.0, 8.848], [3.757, 3.071, 3.178], [4.0, 6.671, 7.03], [0.662, 9.8, 1.056], [7.549, 2.74, 2.324], [3.049, 8.81, 11.059], [8.669, 9.161, 0.996], [9.346, 0.684, 0.853], [10.639, 9.393, 6.608], [5.061, 2.889, 7.158], [8.005, 10.426, 5.608], [5.362, 5.55, 0.447], [6.906, 10.994, 0.881], [2.762, 11.265, 2.563], [2.557, 0.293, 11.152], [1.45, 6.717, 11.104], [8.212, 4.148, 5.017], [1.517, 4.666, 5.141]], "Ta": [[4.828, 8.334, 6.186], [1.198, 4.848, 10.606], [8.492, 9.392, 7.125], [4.37, 4.946, 7.7], [9.456, 3.75, 6.686], [6.188, 3.742, 5.715], [0.896, 4.918, 6.991], [5.926, 8.818, 9.09], [3.116, 10.56, 4.292], [3.064, 4.633, 3.957], [0.359, 8.946, 2.88], [2.557, 10.098, 1.006], [8.706, 2.495, 4.007], [5.614, 2.573, 2.668], [11.306, 10.345, 8.31], [6.251, 9.264, 1.463], [8.73, 10.739, 2.066], [5.109, 1.06, 8.057], [1.003, 8.617, 5.923], [4.534, 4.078, 10.814], [7.582, 3.463, 9.173], [2.287, 1.404, 9.694], [6.564, 11.285, 4.667], [7.346, 5.957, 0.657]], "Zn": [[5.986, 6.264, 3.565], [7.644, 6.359, 7.843]]}}, "run_times": ["melt and quench on the learned potential PET-MAD-S 1.6 (with VASP's single points, to correct its pressure), 6 runs (103 atoms): 10,036 to 11,894 s each on 4 vCPUs (AMD EPYC).", "r²SCAN+rVV10 relaxation in VASP, 6 runs (103 atoms): 831 to 5,899 s each on 16 vCPUs (AMD EPYC, Intel Xeon).", "r²SCAN response to a field in VASP, 3 runs (103 atoms): 3,590 to 4,988 s each on 16 vCPUs (AMD EPYC).", "r²SCAN+rVV10 force constants in VASP, 3 runs (103 atoms): 1,680 to 2,270 s each on 16 vCPUs (AMD EPYC, Intel Xeon).", "r²SCAN+rVV10 elastic constants in VASP, 4 runs (103 atoms): 2,616 to 4,257 s each on 16 vCPUs (AMD EPYC, Intel Xeon).", "HSE06 levels in VASP, 3 runs (103 atoms): 337 to 348 s each on 16 vCPUs (AMD EPYC, Intel Xeon).", "r²SCAN optical spectrum in VASP, 3 runs (103 atoms): 890 to 1,189 s each on 16 vCPUs (AMD EPYC, Intel Xeon).", "r²SCAN+rVV10 elastic constants in VASP, with no result: 2,786 s on 16 vCPUs (AMD EPYC)."]}